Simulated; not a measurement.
{"formula": "La2P4O13", "space_group": "C222_1", "property": "Bader charges", "method": {"name": "r²SCAN, with Bader's analysis of the density", "program": "our DFT code", "known_error": "In our tests on over 100 crystals, our DFT code's and VASP's mean charges of an element differed by 0.01 e in the median, and by about 0.3 e at most, in perchlorates, where our DFT code's match a calculation with all the electrons."}, "notes": ["Sites are numbered by element in the order of the structure's list, and are given only where an element's atoms differ by 0.05 e or more.", "A Bader charge is not an oxidation state: in a salt it's usually smaller, and in an alloy it also counts how the atoms share the space.", "Our own script averages the atoms' charges, and gives any maximum of the density on a bond between two like atoms of a non-metal or metalloid to those atoms.", "The remaining notes are on the crystal's structure and ground state.", "The gap in r²SCAN is typically 20 to 30% too narrow, by our tests."], "structure": {"cell": {"a": 7.354, "b": 17.984, "c": 8.891}, "sites": [["La", "8c", 0.2484, 0.1456, 0.3599], ["P", "8c", 0.2052, 0.065, 0.7353], ["P", "8c", 0.2421, 0.3422, 0.4996], ["O", "4b", 0, 0.9079, 0.25], ["O", "8c", 0.0846, 0.1494, 0.0937], ["O", "8c", 0.0835, 0.3456, 0.6106], ["O", "8c", 0.2103, 0.387, 0.1177], ["O", "8c", 0.2187, 0.4161, 0.3981], ["O", "8c", 0.2175, 0.0169, 0.2866], ["O", "8c", 0.242, 0.276, 0.3972]], "relaxed_in": "r²SCAN", "starting_structure": "a calculated one from the Materials Project"}, "values": {"mean_charges_e": {"La": 2.35, "P": 3.89, "O": -1.56}, "charges_of_unlike_sites_e": {"O1": -1.63, "O2": -1.55, "O3": -1.54, "O4": -1.53, "O5": -1.6, "O6": -1.55, "O7": -1.54}, "mean_basin_volumes_Å3": {"La": 19.0, "P": 2.9, "O": 17.8}}, "ground_state": {"method": "r²SCAN", "program": "our DFT code", "energy_above_hull_meV_per_atom": 20, "magnetic_order": "none"}, "notes_on_the_results": {"notes": ["The basins leave out 4% of the cell, where the density is under 0.001 electrons per bohr³.", "The remaining notes are on the crystal's structure and ground state.", "Another structure of this formula, one from the Materials Project in space group C2/c, lies 10 meV per atom below the crystal."]}, "run_times": {"this_property": ["Our DFT code, r²SCAN single point with Bader charges (38 atoms, 90 k-points): 40 s on 16 vCPUs (AMD EPYC)."]}}